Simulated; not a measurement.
{"formula": "KCaF3", "space_group": "Pnma", "property": "point defect", "of": {"defect": "Y on Ca's site"}, "method": {"name": "HSE06 supercell at one k-point, with the atoms held where r²SCAN left them after a search in PBEsol, and corrected for its size", "program": "VASP 6.6.1, with our DFT code for the band gap and the permittivities, and pydefect 0.10.1 for the correction"}, "notes": ["Charges from +1 to −1 were calculated, in a supercell of 80 atoms whose images lie 12.2 Å apart. There, at one mean-value k-point, away from Γ, VASP relaxed twelve defect structures with PBEsol, and then, with r²SCAN, the best at each charge that the defect held. A relaxation stops, often at its first step in the second functional, once it is predicted to gain under 4 meV more in the first or 8 meV in the second, and that gain is counted. One that runs out of steps may have up to 50 meV left. The size correction (after Kumagai and Oba) uses a static permittivity of 7.2 to 10.0 by axis.", "Only the nearest neighbours are listed, so longer bonds may be left out.", "The remaining notes are on the crystal's structure and ground state.", "The gap of a halide in r²SCAN is typically 25 to 35% too narrow, by our tests."], "caution": "Some of these results are doubtful; see the notes after them.", "structure": {"cell": {"a": 6.227, "b": 8.697, "c": 6.113}, "sites": [["K", "4c", 0.0422, 0.25, 0.4891], ["Ca", "4a", 0, 0, 0], ["F", "4c", 0.4719, 0.25, 0.5831], ["F", "8d", 0.2096, 0.5443, 0.708]], "relaxed_in": "r²SCAN", "starting_structure": "a calculated one from the Materials Project"}, "values": {"host_band_gap_eV": 8.96, "stable_charges": null, "transition_levels": [{"charges": "+1/0", "above_valence_band_eV": null, "below_conduction_band_eV": null}, {"charges": "0/-1", "above_valence_band_eV": null, "below_conduction_band_eV": null}]}, "ground_state": {"method": "r²SCAN", "program": "our DFT code", "energy_above_hull_meV_per_atom": 1, "magnetic_order": "none"}, "notes_on_the_results": {"notes": ["VASP then ran HSE06 on three of the defect's structures and on the perfect cell, with the atoms held. Those are the states that were stable in r²SCAN or might become so, and the hybrid hasn't tested any other charge. The valence-band top is the perfect cell's highest level, moved by r²SCAN's step from its k-point to the true top, and the gap of 9.0 eV is HSE06's by our DFT code.", "As the Fermi level rises through the gap, the defect's charge seems to go from +1 to 0, then −1. (+1/0) isn't settled: at a charge of 0, the study in r²SCAN, with self-interaction taken out, traps its electron, and the hybrid binds it less than that study does, and by under 0.6 eV if at all, on a structure from that study. Whatever that state's energy, the charges +1 and −1 cross 8.55 eV above the valence-band top and 0.41 eV below the conduction-band bottom, so the donor level is at least that deep. (0/−1) isn't settled: at a charge of 0, the study in r²SCAN, with self-interaction taken out, traps its electron, and the hybrid binds it less than that study does, and by under 0.6 eV if at all, on a structure from that study. The charge of −1 may not be stable at all, since the state at a charge of 0 may lie lower.", "Counting from the valence-band top, the study from r²SCAN's energies, in the same gap, has (+1/0) at 7.46 eV. That study's energy at a charge of 0 isn't plain r²SCAN's, whose self-interaction tends to spread a carrier. The trapped electron's energy is taken from its orbital, as calculated in the same structure without that carrier. Not all of that study's levels are settled.", "At a charge of +1, it has 6 F at 2.17 Å, where Ca had 6 F at 2.24 Å. At a charge of −1, it has 6 F at 2.21 to 2.31 Å, where Ca had 6 F at 2.24 Å, and one F atom has moved 1.3 Å off its site.", "With self-interaction taken out, the study in r²SCAN traps an electron 1.50 eV from the conduction-band bottom, at a charge of 0. Methods can differ by half an eV or more on such a carrier, even on one structure.", "These further numbers aren't settled. A state at a charge of 0 isn't counted, since a carrier is bound less than in r²SCAN with its self-interaction taken out. If it is counted, then by HSE06's own states, at +1, 0 and −1, (+1/0) lies 0.51 eV below the conduction-band bottom, and (0/−1) lies 0.31 eV below the conduction-band bottom.", "No starting structure put a second electron into the first one's distortion, so a state with two may lie lower than any here, which would deepen its level or add one.", "HSE06 often makes so wide a gap too narrow, by a few tenths of an eV or, in the widest, by over 2 eV, so levels may lie further from one edge or both than is given, and one just inside the true gap may be missed.", "The remaining notes are on the crystal's structure and ground state.", "Learned potentials relaxed some other structures of this formula and put them higher, and DFT didn't calculate them, so one may still be lower."], "on_the_method": {"known_error": "Twenty donors' levels were 0.13 eV from measured ones on average, but the eight deeper than 0.1 eV were 0.3 off and the worst 1.2."}}, "run_times": {"this_property": ["Our DFT code, r²SCAN single point (20 atoms, 36 k-points): 8 s on 4 vCPUs (AMD EPYC).", "Our DFT code, HSE06 single point with band energies (20 atoms, 3×3×3 k-mesh, bands at 2 k-points): 80 s on 16 vCPUs (AMD EPYC).", "Our DFT code, r²SCAN single point with band energies (20 atoms, 64 k-points, bands at 4 k-points): 18 s on 4 vCPUs (AMD EPYC).", "Our DFT code, r²SCAN DFPT Γ-point phonons, permittivity and Born charges with their ground state (20 atoms, 36 k-points, further k-points of its own for the field's response): 34 s on 16 vCPUs (AMD EPYC).", "pydefect, finite-size charge corrections, 21 runs: 2 to 4 s each on 4 vCPUs, summing to 50 s.", "Its runs, timed or not, include those on the perfect crystal, and the semilocal search for the defect's structures."]}}